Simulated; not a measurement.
{"series": "Core levels of the products of the adsorption of the compounds SiX4 on fluorinated monoclinic HfO₂(001), with 7.6 bridging F per nm²", "what_changes": "the ligands", "about": "These values are gathered from the members' own records, and the series may have further members that aren't given here. A pair of members is compared in the methods that have both. The methods disagree on it if two put it in opposite orders, each by more than any stated margin, and it's otherwise too close to tell if one is within that margin. Signs are counted likewise. A percentage is null where the mean size is within the margin. Agreement between methods doesn't show that they're right.", "quantities": [{"quantity": "Si 2p3/2 binding energy from the clean face's vacuum level, in eV", "methods_and_checks": ["Plane-wave PAW DFT in VASP 6.6.1, as the difference of total energies with and without a core hole, corrected on a surface for the hole's periodic images. Each functional takes the same structure, which r²SCAN+rVV10 in our DFT code relaxed, mostly from a learned potential's proposal. Each element's binding energies are tied to one measured line, so the functionals' agreement on their size shows little, and it's their changes between members that test them. The runs have a frozen core, and on our test molecules r²SCAN's 2p shifts of Al, Si, P and S were on average 6 to 7% larger than all-electron PySCF's, by up to 0.6 eV, and some metals' were off by as large a share or more. A small shift whose initial- and final-state parts nearly cancel can be off by a larger one. A member with unlike atoms of an element gives the sort that its note names. Unless the quantity names an element, that atom can be of another element from one member to the next, as the one that binds comes first. Outside metals each face has its own zero, its vacuum level, so a change of binding energy between faces includes that of their potentials, and spectra wouldn't show it as it stands. Members can differ in their site and coverage, and their own records have the known errors."], "members": [{"member": "SiF4", "note": "2p3/2 of Si in F3Si, bonded to 3 F, and to O of the surface; its sort is unchecked against measurements", "r²SCAN": 110.33, "HSE06": 110.45, "PBEsol": 110.0}, {"member": "SiCl4", "note": "2p3/2 of Si in Cl3Si, bonded to 3 Cl, and to O of the surface; its sort is unchecked against measurements", "r²SCAN": 109.16, "HSE06": 109.29, "PBEsol": 108.9}, {"member": "Si(OEt)4", "note": "2p3/2 of Si in C6H15O3Si, bonded to 3 O, and to O of the surface; its sort is unchecked against measurements", "r²SCAN": 108.4, "HSE06": 108.48, "PBEsol": 108.17}], "agreement": {"margin": 0.1, "all methods": {"on_each_member's_sign": {"agree": 3, "disagree": 0}, "on_each_pair's_order": {"agree": 3, "disagree": 0}}, "HSE06 against r²SCAN": {"on_each_member's_sign": {"agree": 3, "disagree": 0}, "on_each_pair's_order": {"agree": 3, "disagree": 0}, "mean_difference": 0.11, "mean_absolute_difference_as_percent_of_the_mean_size": 0.1, "mean_absolute_difference_in_changes_between_members_as_percent_of_their_mean_size": 2.6}, "PBEsol against r²SCAN": {"on_each_member's_sign": {"agree": 3, "disagree": 0}, "on_each_pair's_order": {"agree": 3, "disagree": 0}, "mean_difference": -0.273, "mean_absolute_difference_as_percent_of_the_mean_size": 0.3, "mean_absolute_difference_in_changes_between_members_as_percent_of_their_mean_size": 5.2}}}, {"quantity": "shift of the named atom's line from the free molecule's, in eV", "methods_and_checks": ["Plane-wave PAW DFT in VASP 6.6.1, as the difference of total energies with and without a core hole, corrected on a surface for the hole's periodic images. Each functional takes the same structure, which r²SCAN+rVV10 in our DFT code relaxed, mostly from a learned potential's proposal. Each element's binding energies are tied to one measured line, so the functionals' agreement on their size shows little, and it's their changes between members that test them. The runs have a frozen core, and on our test molecules r²SCAN's 2p shifts of Al, Si, P and S were on average 6 to 7% larger than all-electron PySCF's, by up to 0.6 eV, and some metals' were off by as large a share or more. A small shift whose initial- and final-state parts nearly cancel can be off by a larger one. A member with unlike atoms of an element gives the sort that its note names. Unless the quantity names an element, that atom can be of another element from one member to the next, as the one that binds comes first. Outside metals each face has its own zero, its vacuum level, so a change of binding energy between faces includes that of their potentials, and spectra wouldn't show it as it stands. Members can differ in their site and coverage, and their own records have the known errors."], "members": [{"member": "SiF4", "note": "2p3/2 of Si in F3Si, bonded to 3 F, and to O of the surface; counted from free SiF4's Si bonded to 4 F; its sort is unchecked against measurements", "r²SCAN": -1.54, "HSE06": -1.52, "PBEsol": -1.59}, {"member": "SiCl4", "note": "2p3/2 of Si in Cl3Si, bonded to 3 Cl, and to O of the surface; counted from free SiCl4's Si bonded to 4 Cl; its sort is unchecked against measurements", "r²SCAN": -1.04, "HSE06": -0.99, "PBEsol": -1.08}, {"member": "Si(OEt)4", "note": "2p3/2 of Si in C6H15O3Si, bonded to 3 O, and to O of the surface; counted from free Si(OEt)4's Si bonded to 4 O; its sort is unchecked against measurements", "r²SCAN": 0.9, "HSE06": 0.94, "PBEsol": 0.82}], "agreement": {"margin": 0.1, "all methods": {"on_each_member's_sign": {"agree": 3, "disagree": 0}, "on_each_pair's_order": {"agree": 3, "disagree": 0}}, "HSE06 against r²SCAN": {"on_each_member's_sign": {"agree": 3, "disagree": 0}, "on_each_pair's_order": {"agree": 3, "disagree": 0}, "mean_difference": 0.0367, "mean_absolute_difference_as_percent_of_the_mean_size": 3.2, "mean_absolute_difference_in_changes_between_members_as_percent_of_their_mean_size": 1.2}, "PBEsol against r²SCAN": {"on_each_member's_sign": {"agree": 3, "disagree": 0}, "on_each_pair's_order": {"agree": 3, "disagree": 0}, "mean_difference": -0.0567, "mean_absolute_difference_as_percent_of_the_mean_size": 4.9, "mean_absolute_difference_in_changes_between_members_as_percent_of_their_mean_size": 1.6}}}, {"quantity": "shift from the substrate's own line, of a surface atom that the species has changed, in eV", "methods_and_checks": ["Plane-wave PAW DFT in VASP 6.6.1, as the difference of total energies with and without a core hole, corrected on a surface for the hole's periodic images. Each functional takes the same structure, which r²SCAN+rVV10 in our DFT code relaxed, mostly from a learned potential's proposal. Each element's binding energies are tied to one measured line, so the functionals' agreement on their size shows little, and it's their changes between members that test them. The runs have a frozen core, and on our test molecules r²SCAN's 2p shifts of Al, Si, P and S were on average 6 to 7% larger than all-electron PySCF's, by up to 0.6 eV, and some metals' were off by as large a share or more. A small shift whose initial- and final-state parts nearly cancel can be off by a larger one. A member with unlike atoms of an element gives the sort that its note names. Unless the quantity names an element, that atom can be of another element from one member to the next, as the one that binds comes first. Outside metals each face has its own zero, its vacuum level, so a change of binding energy between faces includes that of their potentials, and spectra wouldn't show it as it stands. Members can differ in their site and coverage, and their own records have the known errors."], "members": [{"member": "SiF4", "note": "4f7/2 of surface Hf bonded to 4 O and 2 F, and to F of the species; its sort is unchecked against measurements", "r²SCAN": 0.26, "HSE06": 0.27, "PBEsol": 0.27}, {"member": "SiCl4", "note": "4f7/2 of surface Hf bonded to 4 O and 2 F, and to Cl of the species; the mean of 1 at 0.10 and 1 at 0.62 in r²SCAN; its sort is unchecked against measurements", "r²SCAN": 0.36, "HSE06": 0.39, "PBEsol": 0.34}, {"member": "Si(OEt)4", "note": "4f7/2 of surface Hf bonded to 4 O and 2 F, and to O of the species; its sort is unchecked against measurements", "r²SCAN": 0.21, "HSE06": 0.23, "PBEsol": 0.2}], "agreement": {"margin": 0.1, "all methods": {"on_each_member's_sign": {"agree": 3, "disagree": 0}, "on_each_pair's_order": {"agree": 1, "disagree": 0, "too_close_to_tell": 2}}, "HSE06 against r²SCAN": {"on_each_member's_sign": {"agree": 3, "disagree": 0}, "on_each_pair's_order": {"agree": 1, "disagree": 0, "too_close_to_tell": 2}, "mean_difference": 0.02, "mean_absolute_difference_as_percent_of_the_mean_size": 7.2, "mean_absolute_difference_in_changes_between_members_as_percent_of_their_mean_size": null}, "PBEsol against r²SCAN": {"on_each_member's_sign": {"agree": 3, "disagree": 0}, "on_each_pair's_order": {"agree": 1, "disagree": 0, "too_close_to_tell": 2}, "mean_difference": -0.00667, "mean_absolute_difference_as_percent_of_the_mean_size": 4.8, "mean_absolute_difference_in_changes_between_members_as_percent_of_their_mean_size": null}}}]}